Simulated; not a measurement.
{"formula": "Ba2CaMgAl2F14", "space_group": "C2/c", "property": "Seebeck coefficient against doping and temperature", "of": {"carriers": "holes"}, "method": {"name": "Boltzmann equation at a constant relaxation time, on r²SCAN's bands with spin–orbit coupling", "program": "The DFT code and BoltzTraP2 26.3.1", "known_error": "In our only tests with gaps over 1 eV in r²SCAN, on three oxides and TiCoSb, whose gaps reach 2.2 eV, it fell short of all 14 measured coefficients, typically by a third. Our checks add no k-points between the lines that a note describes, so a value can occasionally be off by several times what they show, above all where many bands cross near an edge, as in a supercell."}, "notes": ["Each mass is that of one parabolic band with as many holes and the same conductivity or Seebeck coefficient.", "While one sign of carrier conducts, the coefficient depends on how the relaxation time changes with energy, and not on its length. The second set of values has scattering in proportion to the density of states, which in doped crystals missed measurements by more, nearly always falling short, and sometimes had the wrong sign.", "Doping only moves the Fermi level in the static crystal's bands, which is crude at 10²¹ per cm³. Phonon drag and polarons are left out, and whether the crystal can be so doped or so heated isn't calculated.", "The remaining notes are on the crystal's structure and ground state.", "The gap of a halide in r²SCAN is typically 25 to 35% too narrow, by our tests."], "caution": "Some of these results are doubtful; see the notes after them.", "values": {"net_doping_per_cm3": [1e+18, 1e+19, 1e+20, 1e+21], "seebeck_coefficient_microvolt_per_K": {"300 K": [765, 567, 369, 177], "600 K": [814, 616, 417, 217], "900 K": [837, 638, 440, 239]}, "seebeck_coefficient_with_scattering_by_density_of_states_microvolt_per_K": {"300 K": [720, 522, 324, 133], "600 K": [790, 592, 393, 196], "900 K": [824, 626, 428, 229]}, "seebeck_coefficient_by_axis_microvolt_per_K": {"best conducting": {"300 K": [765, 567, 369, 176], "600 K": [812, 614, 415, 215], "900 K": [833, 634, 436, 235]}, "second": {"300 K": [766, 568, 370, 178], "600 K": [816, 618, 419, 219], "900 K": [838, 639, 441, 240]}, "third": {"300 K": [724, 525, 327, 131], "600 K": [869, 670, 473, null], "900 K": [null, null, null, null]}}, "conductivity_over_relaxation_time_1e18_per_ohm_m_s": {"300 K": [0.0026, 0.026, 0.26, 2.3], "600 K": [0.0016, 0.016, 0.16, 1.5], "900 K": [0.0011, 0.011, 0.11, 1.0]}, "conductivity_over_relaxation_time_by_axis_1e18_per_ohm_m_s": {"best conducting": {"300 K": [0.0051, 0.051, 0.5, 4.6], "600 K": [0.0031, 0.031, 0.31, 2.8], "900 K": [0.0021, 0.021, 0.21, 1.9]}, "second": {"300 K": [0.0027, 0.027, 0.27, 2.4], "600 K": [0.0017, 0.017, 0.17, 1.6], "900 K": [0.0012, 0.012, 0.12, 1.1]}, "third": {"300 K": [7.1e-05, 0.00071, 0.0069, 0.054], "600 K": [4e-05, 0.0004, 0.0039, null], "900 K": [null, null, null, null]}}, "fermi_level_below_the_valence_band_top_eV": {"300 K": [-0.18, -0.12, -0.06, 0.01], "600 K": [-0.41, -0.29, -0.17, -0.05], "900 K": [-0.66, -0.48, -0.3, -0.11]}, "conductivity_mass_in_electron_masses": {"300 K": [11, 11, 11, 12], "600 K": [18, 18, 18, 19], "900 K": [26, 26, 26, 27]}, "seebeck_mass_in_electron_masses": {"300 K": [8.2, 8.2, 8.2, 7.8], "600 K": [6.0, 6.0, 5.9, 5.6], "900 K": [4.8, 4.8, 4.7, 4.5]}, "highest_power_factor_over_relaxation_time_1e10_W_per_m_K2_s": {"300 K": 7.3, "600 K": 7.0, "900 K": 5.9}, "doping_at_that_power_factor_per_cm3": {"300 K": 1e+21, "600 K": 1e+21, "900 K": 1e+21}, "seebeck_coefficient_at_that_power_factor_microvolt_per_K": {"300 K": 180, "600 K": 217, "900 K": 239}, "gap_of_these_bands_eV": 8.43}, "structure": {"cell": {"a": 13.57, "b": 5.198, "c": 14.58, "beta": 92.08}, "sites": [["Ba", "8f", 0.192, 0.4618, 0.1179], ["Ca", "4e", 0, 0.938, 0.25], ["Mg", "4a", 0, 0, 0], ["Al", "8f", 0.116, 0.4949, 0.3785], ["F", "8f", 0.0072, 0.4403, 0.6592], ["F", "8f", 0.0663, 0.0522, 0.1192], ["F", "8f", 0.0783, 0.3124, 0.4765], ["F", "8f", 0.1124, 0.2114, 0.9492], ["F", "8f", 0.1271, 0.218, 0.3063], ["F", "8f", 0.1587, 0.3017, 0.7847], ["F", "8f", 0.2406, 0.459, 0.422]], "relaxed_in": "r²SCAN", "starting_structure": "a measured one from the Crystallography Open Database"}, "ground_state": {"method": "r²SCAN", "program": "dft", "energy_above_hull_meV_per_atom": 0, "magnetic_order": "none"}, "notes_on_the_results": {"notes": ["The holes are so heavy that they may hop rather than move in bands, which the calculation assumes.", "The bands have a gap of 8.43 eV, against a gap of 8.43 eV without spin–orbit coupling.", "The sums count the calculated bands' states within 1.2 eV of the band edges, with BoltzTraP2's limit on the Fermi function's argument (fd._FD_XMAX) set to 60. For the second set, our script finds the mean squared velocity at each energy in bins of 0.005 meV, on up to eight randomly shifted k-meshes.", "BoltzTraP2 interpolated the bands from 538 k-points that symmetry leaves distinct, and misses further points near the edges by about 1 meV. The crystal's lattice planes lie up to 14.6 Å apart, so each k-point near a band edge was put on a line of 16 across the zone, at right angles to those planes. As a check, the sums were repeated with lines of half as many, and with a Fourier series that is smoother from one line to the next, each time with other random shifts. That changes the given tables of Seebeck coefficients and conductivities by 5% or less, with a coefficient's size taken as at least 86 μV/K and at most 500. Any that it changes by over 5%, or doesn't give, is null, as is an axis's coefficient wherever its conductivity is. So is any mass or power factor that rests on one, or itself changes by over 10%, or whose best doping isn't settled.", "The values without an axis are for grains of all orientations side by side. In so low a symmetry the axes are the conductivity's principal ones, which are found anew at each doping and temperature. It can conduct under 5% as well along the third as it does at best, so the coefficient there is of little use.", "The highest power factor is sought among the dopings of 10¹⁷ to 10²¹ per cm³ that give the coefficient the carriers' own sign, and leave the Fermi level within 0.5 eV of the gap. At 600 and 900 K it is still rising at one of those limits."]}, "run_times": {"this_property": ["r²SCAN+SOC single point with band energies, 3 runs (40 atoms, 24 k-points): from 61 s (bands at 28 k-points) to 3.5 min (bands at 61 k-points) on 16 vCPUs (AMD EPYC), summing to 6.8 min.", "r²SCAN+SOC single point with band energies, 3 runs (40 atoms, 24 k-points): from 4.0 min to 13 min (both of those: bands at 137 k-points) on 16 vCPUs (Intel Xeon), summing to 29 min.", "BoltzTraP2, band interpolation and Boltzmann transport, 3 runs (40 atoms, 40 bands): from 58 s (274 irreducible k-points) to 92 s (538 irreducible k-points) on 4 vCPUs (Intel Xeon), summing to 3.8 min.", "Together these used 9.9 vCPU-hours."]}}